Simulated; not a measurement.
{"formula": "Sc2Cu2Ge3", "space_group": "Cmcm", "property": "orbital make-up of the electronic states", "method": {"name": "r²SCAN, with Löwdin's projections of the states", "program": "our DFT code", "known_error": "In our tests on 61 crystals, our DFT code and VASP agreed within 0.05 eV on a centre and 1 point on a share nine times in ten, but another choice of orbitals often changes a share by 10 to 60% of itself, and typically moves a centre by 0.1 eV, or by 0.3 for an early metal's d and 0.7 for a metal's p."}, "notes": ["Our DFT code projects the states on free atoms' orbitals, made orthogonal by Löwdin's method, and our own script averages over energy, so counts and shares are approximate.", "A shell's centre is the mean energy of the middle 80% of its filled states, over all its element's atoms, and its marks are the means around their 10% and 90% points. Its count includes its share of the bonds, so a formally empty shell has one too.", "Energies are from the Fermi level, and states are counted down to −12 eV, or −17 for Sc 3d, Ge 4s and Ge 4p. A shell may have gaps between its marks, so its centre is a mean and needn't be a level. Weight in a distant band can pull a mark far out, and the centre too.", "Densities of states are of both spins, and are converged to about 5%, except beside narrow peaks and in dips. Those at the Fermi level are averaged over about 0.1 eV, so beside a steep edge they take in its tail.", "The rest of the states lies in shells that aren't named, such as most elements' outer s, or in no orbital, as between the atoms. Most metals' empty p shells aren't projected on, so their neighbours' counts and shares take in part of that weight.", "The d shell of Sc is wide enough to take in part of the neighbours' states, so its weight in the filled states and at the Fermi level can be too high."], "values": {"filled_shells": {"Sc 3d": {"electrons_per_atom": 2.0, "centre_eV": -2.4, "lower_mark_eV": -7.1, "upper_mark_eV": -0.5}, "Cu 3d": {"electrons_per_atom": 9.7, "centre_eV": -3.97, "lower_mark_eV": -5.1, "upper_mark_eV": -2.7}, "Ge 4s": {"electrons_per_atom": 1.4, "centre_eV": -9.64, "lower_mark_eV": -12.0, "upper_mark_eV": -4.3}, "Ge 4p": {"electrons_per_atom": 3.3, "centre_eV": -3.85, "lower_mark_eV": -7.4, "upper_mark_eV": -1.3}}, "states_at_the_fermi_level_per_eV_per_atom": 0.26, "mean_states_per_eV_per_atom_in_ranges_from_the_fermi_level": {"−1.5 to 0 eV": 0.31, "−0.3 to 0 eV": 0.18, "0 to 0.3 eV": 0.36, "0 to 1.5 eV": 0.49}, "shares_at_the_fermi_level_percent": {"Sc 3d": 56, "Ge 4p": 26, "Cu 3d": 8, "Ge 4s": 2, "the rest": 7}, "states_at_the_fermi_level_per_eV_per_atom_of_its_element": {"Sc 3d": 0.51, "Cu 3d": 0.07, "Ge 4s": 0.015, "Ge 4p": 0.16}}, "structure": {"cell": {"a": 4.035, "b": 17.361, "c": 6.557}, "sites": [["Sc", "4c", 0, 0.0504, 0.25], ["Sc", "4c", 0, 0.8451, 0.25], ["Cu", "8f", 0, 0.304, 0.556], ["Ge", "4c", 0, 0.2216, 0.25], ["Ge", "8f", 0, 0.4337, 0.059]], "relaxed_in": "r²SCAN", "starting_structure": "a calculated one from the Alexandria database"}, "ground_state": {"method": "r²SCAN", "program": "our DFT code", "energy_above_hull_meV_per_atom": 44, "magnetic_order": "none"}, "notes_on_the_results": {"notes": ["Within 1.5 eV of the Fermi level the density of states, per eV and atom and averaged over about 0.1 eV, is highest (0.81) at the upper end of that range. Within 1.5 eV of the Fermi level it is lowest (0.14) at −0.25 eV."]}, "run_times": {"this_property": ["Our DFT code, r²SCAN single point with density of states (14 atoms, 486 k-points, 2,890-point k-mesh for the density of states): 56 s on 16 vCPUs (AMD EPYC)."]}}